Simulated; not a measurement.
{"material": "Cmcm ZrSi₂(010) on Pnma PdSi(011)", "family": "joints between two conductors", "design": {"substrate": "PdSi", "film": "ZrSi2", "fit": 1}, "method": "One abrupt interface between two stoichiometric slabs in vacuum, at 0 K, with the film strained to the substrate. Indices are on the axes of each space group's standard setting. Each crystal was relaxed beforehand in r²SCAN+rVV10 in VASP. The learned potential PET-MAD ranked its faces and endings, and with D3 chose the arrangement, and but for magnetic metals and some other magnets set the film's thinning and inner displacements and each slab's far face, which DFT holds as they are. r²SCAN+rVV10 in our DFT code (PAW, 480 eV, dipole correction) relaxed up to 6 Å on each side of the interface, and the same atoms of each slab alone, for up to three pairs of endings. The values are those of the pair with the highest work of separation less the cost of its two cuts, which is the potential's. That pair's bare film is then compared, by its shape, with a table, made once beforehand, of the substrates that this library's calculations relaxed for the same cut of its face. Here the most like of them lies clearly above the lowest in a cell that tiles this one, of those with no more paired anions. So the film is also started from that lowest slab, strained to fit, and relaxed and run in the same way as the search's. It ends 0.26 J/m² lower, so the work of separation, the film's bare levels and the contact potential are that film's.", "check_against_measurements": {"summary": "The works were compared with published values for 30 pairs. The 6 pairs of solid elements, whose values rest on estimated surface energies, were 0.27 J/m² off (root mean square), but the 24 of a metal on a carbide, nitride or boride, mostly measured as liquid drops and then raised by 28% (the median by which the solid metals' calculated surface energies exceed their liquids' measured surface tensions), were 1.3 J/m² too high on average, and their differences hardly beat predicting none (1.15 against 1.26 J/m²). The work functions of 41 faces, nearly all of elements, were 0.31 eV off, and 0.11 eV too low on average. Works between other compounds, and the distance, are unchecked. About a fifth of the library was added after this comparison: most of its magnets, ordered alloys and semimetals, every crystal of over 24 atoms, and those with Pr, Nd or a noble gas.", "properties": {"work of separation": {"bar": "missed, with an error in a change of 1.18 J/m², against a bar of 0.45 and 1.44 for predicting no change", "least_change_taken_as_resolved": "1.45 J/m²"}, "contact potential": {"bar": "missed, with an error in a change of 0.41 eV, against a bar of 0.30 and 0.82 for predicting no change", "least_change_taken_as_resolved": "0.45 eV"}}}, "warnings": ["Nothing tests how far the two crystals would react in time, or whether this interface could be grown. Other faces, endings or oxygen contents can give very different values."], "caution": "Some of these results are doubtful; see the notes after them.", "substrate": {"formula": "PdSi", "space_group": "Pnma", "lattice_lengths_A": [5.599, 3.411, 6.148], "face": "(011)", "cells_in_the_ending": 1, "outer_planes_before_relaxing": "Si₂, Pd₂ at 0.8 Å, Pd₂ at 1.1 Å, Si₂ at 1.9 Å", "on_the_relaxed_bare_face": "each element's outermost atom lies at a depth of 0.0 Å for Si and 0.9 Å for Pd", "bare_work_function_eV": 4.86}, "film": {"formula": "ZrSi2", "space_group": "Cmcm", "lattice_lengths_A": [3.682, 14.811, 3.664], "face": "(010)", "cells_in_the_ending": 1, "outer_planes_before_relaxing": "Zr, Si at 0.8 Å, Si at 2.3 Å", "on_the_relaxed_bare_face": "each element's outermost atom lies at a depth of 0.0 Å for Si and 0.9 Å for Zr", "note": "The lattice lengths are the unstrained crystal's, and the bare levels the strained film's.", "bare_work_function_eV": 4.25}, "fit": "6 cells of ZrSi₂(010) on 2 of PdSi(011), with [001] along [01-1], in 78.7 Å² and 136 atoms; the film is strained by +1.4% and −4.0% in the plane and +1.1% along its normal", "values": {"work_of_separation_J_per_m2": 2.77, "shortest_distance_across_A": 2.48, "contact_potential_eV": -0.61}, "standard_errors": {}, "definitions": {"work_of_separation_J_per_m2": "The energy to part the interface into two relaxed slabs, with the film still strained.", "shortest_distance_across_A": "The shortest distance between an atom of the substrate and one of the film.", "contact_potential_eV": "The film's work function less the substrate's, on the bare faces that join."}, "search": ["the learned potential PET-MAD, with D3's dispersion, relaxed 30 placings of 3 pairs of endings, and has a work of separation of 3.08 J/m² for this one, against its own bare slabs", "PdSi ends, before relaxing and in one cell of its face, in Si₂, Pd₂ at 0.8 Å, Pd₂ at 1.1 Å, Si₂ at 1.9 Å", "ZrSi₂ ends, before relaxing and in one cell of its face, in Zr, Si at 0.8 Å, Si at 2.3 Å"], "other_endings": ["with ZrSi₂ ending in Si, Zr at 0.8 Å, Si₂ at 2.9 Å, the search's own cells rank 0.43 J/m² behind in the same DFT, and that pair was taken no further", "with ZrSi₂ ending in Si₂, Zr at 2.1 Å, Si at 2.9 Å, the search's own cells rank 0.75 J/m² behind in the same DFT, and that pair was taken no further"], "bonding": "shortest distance across 2.48 Å (Si–Si, the film's atom first); contacts within 1.17 times their covalent radii and 0.7 Å of both atoms' shortest: Si–Si 2.5 per nm² at 2.48–2.50 Å, Zr–Si 11.4 per nm² at 2.66–3.18 Å, Zr–Pd 12.7 per nm² at 2.87–3.47 Å", "structure": {"cell_A": [[0.0, 7.031, 0.0], [-11.198, 0.0, 0.0], [0.0, 0.0, 38.4]], "symbols": "Si Si Pd Pd Pd Pd Si Si Si Si Pd Pd Pd Pd Si Si Si Si Pd Pd Pd Pd Si Si Si Si Pd Pd Pd Pd Si Si Si Si Pd Pd Pd Pd Si Si Si Si Pd Pd Pd Pd Si Si Si Si Pd Pd Pd Pd Si Si Si Si Pd Pd Pd Pd Si Si Si Si Zr Si Si Zr Si Si Zr Si Si Zr Si Si Zr Si Si Zr Si Si Zr Si Si Zr Si Si Zr Si Si Zr Si Si Zr Si Si Zr Si Si Zr Si Si Zr Si Si Zr Si Si Zr Si Si Zr Si Si Zr Si Si Zr Si Si Zr Si Si Zr Si Si Zr Si Si Zr Si Si Zr", "substrate_atoms": 64, "positions_from_the_learned_potential_A": [[-3.74, 0.62, 6.69], [-4.65, 4.14, 6.7], [-2.8, 2.75, 7.44], [-11.19, 6.27, 7.43], [-2.87, 5.57, 7.72], [-5.53, 2.05, 7.72], [-1.8, 0.63, 8.32], [-1.0, 4.15, 8.32], [-3.79, 2.1, 9.51], [-4.61, 5.61, 9.5], [-2.77, 4.21, 10.28], [-0.03, 0.69, 10.27], [-2.81, 0.05, 10.58], [-5.59, 3.56, 10.57], [-1.83, 2.15, 11.35], [-0.97, 5.67, 11.35], [-3.79, 3.72, 12.42], [-4.63, 0.18, 12.43], [-2.79, 5.83, 13.22], [-0.01, 2.32, 13.21], [-2.84, 1.66, 13.52], [-5.57, 5.16, 13.56], [-1.83, 3.78, 14.21], [-0.97, 0.26, 14.2], [-3.76, 5.17, 15.46], [-4.61, 1.68, 15.41], [-2.74, 0.23, 16.0], [-0.07, 3.74, 16.0], [-2.8, 3.04, 16.28], [-5.53, 6.64, 16.36], [-1.74, 5.2, 17.33], [-1.05, 1.67, 17.31], [-9.34, 0.62, 6.69], [-10.25, 4.14, 6.7], [-8.4, 2.75, 7.44], [-5.59, 6.27, 7.43], [-8.47, 5.57, 7.72], [-11.13, 2.05, 7.72], [-7.4, 0.63, 8.32], [-6.6, 4.15, 8.32], [-9.39, 2.1, 9.51], [-10.21, 5.61, 9.5], [-8.37, 4.21, 10.28], [-5.63, 0.69, 10.27], [-8.4, 0.05, 10.58], [-11.19, 3.56, 10.57], [-7.43, 2.15, 11.35], [-6.57, 5.67, 11.35], [-9.37, 3.7, 12.43], [-10.21, 0.2, 12.42], [-8.38, 5.81, 13.2], [-5.62, 2.29, 13.2], [-8.42, 1.64, 13.56], [-11.16, 5.17, 13.51], [-7.41, 3.76, 14.28], [-6.58, 0.24, 14.28], [-9.39, 5.2, 15.41], [-10.23, 1.65, 15.45], [-8.36, 0.27, 16.15], [-5.64, 3.79, 16.15], [-8.47, 3.12, 16.36], [-11.19, 6.56, 16.27], [-7.46, 5.25, 17.09], [-6.54, 1.73, 17.1], [-5.15, 3.56, 31.71], [-7.02, 5.31, 31.68], [-5.16, 5.31, 29.5], [-7.02, 3.56, 28.77], [-3.29, 5.31, 27.18], [-5.16, 3.55, 26.37], [-3.29, 3.55, 24.23], [-5.15, 5.31, 24.2], [-7.01, 5.31, 22.06], [-5.13, 3.54, 21.24], [-5.13, 5.33, 19.66], [-3.3, 3.57, 19.02], [-1.42, 3.56, 31.71], [-3.29, 5.31, 31.68], [-1.42, 5.31, 29.5], [-3.29, 3.56, 28.77], [-10.75, 5.31, 27.18], [-1.42, 3.55, 26.37], [-10.76, 3.55, 24.23], [-1.42, 5.31, 24.2], [-3.29, 5.31, 22.07], [-1.42, 3.56, 21.27], [-1.42, 5.32, 19.73], [-10.76, 3.56, 18.89], [-8.89, 3.56, 31.71], [-10.76, 5.31, 31.68], [-8.89, 5.31, 29.5], [-10.76, 3.56, 28.77], [-7.02, 5.31, 27.18], [-8.89, 3.55, 26.37], [-7.02, 3.55, 24.23], [-8.89, 5.31, 24.2], [-10.76, 5.31, 22.08], [-8.92, 3.57, 21.24], [-8.91, 5.3, 19.62], [-7.01, 3.54, 19.1], [-5.15, 0.04, 31.71], [-7.02, 1.8, 31.68], [-5.16, 1.8, 29.5], [-7.02, 0.04, 28.77], [-3.29, 1.8, 27.18], [-5.16, 0.04, 26.37], [-3.29, 0.04, 24.23], [-5.15, 1.8, 24.2], [-7.02, 1.79, 22.06], [-5.12, 0.05, 21.24], [-5.13, 1.78, 19.61], [-3.28, 0.05, 18.89], [-1.42, 0.04, 31.71], [-3.29, 1.8, 31.68], [-1.42, 1.8, 29.5], [-3.29, 0.04, 28.77], [-10.75, 1.8, 27.18], [-1.42, 0.04, 26.37], [-10.76, 0.04, 24.23], [-1.42, 1.8, 24.2], [-3.28, 1.8, 22.09], [-1.43, 0.05, 21.27], [-1.44, 1.81, 19.73], [-10.75, 0.05, 19.03], [-8.89, 0.04, 31.71], [-10.76, 1.8, 31.68], [-8.89, 1.8, 29.5], [-10.76, 0.04, 28.77], [-7.02, 1.8, 27.18], [-8.89, 0.04, 26.37], [-7.02, 0.04, 24.23], [-8.89, 1.8, 24.2], [-10.76, 1.8, 22.07], [-8.91, 0.02, 21.24], [-8.91, 1.81, 19.66], [-7.04, 0.02, 19.09]], "relaxed_positions_A": [[-3.74, 0.62, 6.69], [-4.65, 4.14, 6.7], [-2.8, 2.75, 7.44], [-11.19, 6.27, 7.43], [-2.87, 5.57, 7.72], [-5.53, 2.05, 7.72], [-1.8, 0.63, 8.32], [-1.0, 4.15, 8.32], [-3.79, 2.1, 9.51], [-4.61, 5.61, 9.5], [-2.77, 4.21, 10.28], [-0.03, 0.69, 10.27], [-2.81, 0.05, 10.58], [-5.59, 3.56, 10.57], [-1.83, 2.15, 11.35], [-0.97, 5.67, 11.35], [-3.82, 3.71, 12.43], [-4.61, 0.18, 12.43], [-2.8, 5.81, 13.24], [-0.0, 2.29, 13.23], [-2.86, 1.66, 13.52], [-5.58, 5.15, 13.58], [-1.8, 3.76, 14.21], [-1.0, 0.25, 14.21], [-3.76, 5.18, 15.52], [-4.6, 1.69, 15.48], [-2.73, 0.24, 16.08], [-0.07, 3.76, 16.08], [-2.78, 3.03, 16.3], [-5.55, 6.63, 16.41], [-1.78, 5.19, 17.33], [-1.01, 1.67, 17.31], [-9.34, 0.62, 6.69], [-10.25, 4.14, 6.7], [-8.4, 2.75, 7.44], [-5.59, 6.27, 7.43], [-8.47, 5.57, 7.72], [-11.13, 2.05, 7.72], [-7.4, 0.63, 8.32], [-6.6, 4.15, 8.32], [-9.39, 2.1, 9.51], [-10.21, 5.61, 9.5], [-8.37, 4.21, 10.28], [-5.63, 0.69, 10.27], [-8.4, 0.05, 10.58], [-11.19, 3.56, 10.57], [-7.43, 2.15, 11.35], [-6.57, 5.67, 11.35], [-9.39, 3.7, 12.43], [-10.18, 0.2, 12.43], [-8.36, 5.78, 13.23], [-5.63, 2.26, 13.23], [-8.42, 1.64, 13.58], [-11.14, 5.17, 13.53], [-7.39, 3.73, 14.31], [-6.6, 0.22, 14.31], [-9.4, 5.2, 15.48], [-10.24, 1.66, 15.51], [-8.36, 0.29, 16.2], [-5.63, 3.8, 16.21], [-8.45, 3.11, 16.4], [-11.22, 6.55, 16.29], [-7.49, 5.25, 17.14], [-6.5, 1.74, 17.15], [-5.15, 3.59, 31.79], [-7.02, 5.34, 31.76], [-5.16, 5.34, 29.57], [-7.02, 3.58, 28.85], [-3.29, 5.34, 27.26], [-5.16, 3.58, 26.45], [-3.29, 3.58, 24.31], [-5.16, 5.34, 24.28], [-7.02, 5.34, 22.13], [-5.13, 3.56, 21.3], [-5.14, 5.34, 19.72], [-3.29, 3.59, 19.07], [-1.42, 3.59, 31.79], [-3.29, 5.34, 31.76], [-1.42, 5.34, 29.57], [-3.29, 3.58, 28.85], [-10.76, 5.34, 27.26], [-1.42, 3.58, 26.45], [-10.76, 3.58, 24.31], [-1.42, 5.34, 24.28], [-3.29, 5.34, 22.13], [-1.42, 3.58, 21.35], [-1.4, 5.34, 19.77], [-10.78, 3.56, 18.93], [-8.89, 3.59, 31.79], [-10.76, 5.34, 31.76], [-8.89, 5.34, 29.57], [-10.76, 3.58, 28.85], [-7.02, 5.34, 27.26], [-8.89, 3.58, 26.45], [-7.02, 3.58, 24.31], [-8.89, 5.34, 24.28], [-10.76, 5.34, 22.14], [-8.91, 3.59, 21.3], [-8.93, 5.31, 19.66], [-7.0, 3.56, 19.13], [-5.15, 0.07, 31.79], [-7.02, 1.82, 31.76], [-5.16, 1.83, 29.57], [-7.02, 0.07, 28.85], [-3.29, 1.82, 27.26], [-5.16, 0.07, 26.45], [-3.29, 0.07, 24.31], [-5.16, 1.82, 24.28], [-7.02, 1.82, 22.13], [-5.13, 0.08, 21.29], [-5.11, 1.8, 19.65], [-3.26, 0.05, 18.93], [-1.42, 0.07, 31.79], [-3.29, 1.82, 31.76], [-1.42, 1.83, 29.57], [-3.29, 0.07, 28.85], [-10.76, 1.82, 27.26], [-1.42, 0.07, 26.45], [-10.76, 0.07, 24.31], [-1.42, 1.82, 24.28], [-3.29, 1.82, 22.14], [-1.43, 0.07, 21.35], [-1.45, 1.82, 19.77], [-10.76, 0.08, 19.08], [-8.89, 0.07, 31.79], [-10.76, 1.82, 31.76], [-8.89, 1.83, 29.57], [-10.76, 0.07, 28.85], [-7.02, 1.82, 27.26], [-8.89, 0.07, 26.45], [-7.02, 0.07, 24.31], [-8.89, 1.82, 24.28], [-10.76, 1.83, 22.13], [-8.91, 0.05, 21.3], [-8.91, 1.83, 19.73], [-7.05, 0.05, 19.13]], "largest_force_eV_per_A": 0.018}, "notes_on_the_results": {"warnings": ["Alone, the slab of ZrSi₂ has rearranged, moving an atom of Si by 1.6 Å. Its bare levels are that slab's, and the work is measured against it.", "The joined cell is the search's own, and wasn't started again from the lower bare film, so it may not be the lowest. A lower one would have a higher work, and could have another line-up and dipole.", "The comparison with measurements had each search's own bare slabs and joined cell, so it doesn't test a work that is found this way."]}, "run_times": ["structure search with the learned potential PET-MAD and D3 (136 atoms): 217 s on 16 vCPUs (AMD EPYC).", "r²SCAN+rVV10 relaxation of a slab in our DFT code, 7 runs (64 to 136 atoms): 36 to 162 s each on 16 vCPUs (AMD EPYC, Intel Xeon).", "r²SCAN+rVV10 single point of a slab in our DFT code, 7 runs (64 to 136 atoms): 38 to 313 s each on 16 vCPUs (AMD EPYC, Intel Xeon).", "r²SCAN+rVV10 relaxation of the film that starts from the table's slab in our DFT code (72 atoms): 70 s on 16 vCPUs (Intel Xeon).", "r²SCAN+rVV10 single point of the film that starts from the table's slab in our DFT code (72 atoms): 463 s on 16 vCPUs (Intel Xeon)."]}